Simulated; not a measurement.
{"formula": "C14H15ClN4O", "space_group": "P-1", "property": "relaxed structure and formation energy", "method": {"name": "r²SCAN+rVV10", "program": "dft", "known_error": "On molecular and organic crystals with hydrogen in our tests, none with a Hubbard U, it put 14 formation energies 0.1 eV per atom below their measured enthalpies, and made volumes 5% too small, on average. Its competing phases and elements may have used any of our builds. Put on one zero, their energies agreed within 0.13 meV per atom in nine of ten, but about one magnetic run in fifty ended in another state."}, "notes": ["The hull is built from a list of measured and predicted phases of these elements, in the same method. Most of those were relaxed by a learned potential and then loosely by DFT, which in a few left the potential's cell as it was.", "The formation energy leaves out zero-point energy, which matters with so much hydrogen, and in our tests those of compounds rich in N–H bonds lay 0.06 to 0.19 eV per atom below their measured enthalpies.", "The cohesive energy is relative to free atoms, and not to free molecules.", "An organic compound can lie far above the hull and still keep, since its bonds change only over high barriers.", "The groups are judged by their atoms' distances, and leave out bonds to metals.", "A label such as C1 counts that element's sites, in the structure's order.", "The formation energy is relative to graphite, H₂ molecules, O₂ molecules, N₂ molecules and Cl₂ molecules.", "Our list of phases has no other structure of this formula, so none was compared.", "In a crystal of molecules, the gap in r²SCAN+rVV10 was typically 35 to 45% narrower than by G₀W₀ in our tests."], "values": {"formation_energy_eV_per_atom": -0.114, "energy_above_hull_meV_per_atom": 226, "cohesive_energy_eV_per_atom": 4.87, "band_gap_eV": 3.22, "gap_is_direct": false, "least_direct_gap_eV": 3.24, "density_g_per_cm3": 1.45, "volume_Å3_per_atom": 9.53, "magnetic_order": "none", "covalent_groups_of_non_metals_per_formula_unit": {"C14H15ClN4O": 1}, "dimensions_of_bonding": 0, "is_polar": false, "nearest_neighbours_Å": {"H–N": 1.02, "C–H": 1.08, "C–O": 1.23, "C–N": 1.31, "C–C": 1.39, "C–Cl": 1.75}, "neighbours": {"C1 and C10": "3 C at 1.39 to 1.51 Å", "C2": "1 H at 1.10 Å, 1 O at 1.23 Å and 1 C at 1.44 Å (O–C–C 126°)", "C3": "2 N at 1.34 and 1.35 Å and 1 C at 1.45 Å", "C4, C5, C8, C9 and C11": "1 H at 1.08 Å and 2 C at 1.39 to 1.40 Å (C–C–C 119 to 121°)", "C6": "1 N at 1.31 Å, 1 C at 1.41 Å (N–C–C 126°) and 1 Cl at 1.75 Å", "C7": "3 N (1 at 1.33, 1 at 1.34 and 1 at 1.37 Å)", "C12 and C14": "2 H at 1.09 Å (107 to 109° apart), 1 N at 1.46 to 1.47 Å and 1 C at 1.51 Å (N–C–C 114°)", "C13": "3 H at 1.09 Å and 1 C at 1.51 Å", "H1, H2, H3, H4, H5, H6, H7, H9, H10, H11, H12, H13 and H15": "1 C at 1.08 to 1.10 Å", "H8": "1 N at 1.02 Å, facing 1 O at 1.95 Å (N–H···O 164°)", "H14": "1 N at 1.02 Å, facing 1 N at 1.98 Å (N–H···N 172°)", "O": "1 C at 1.23 Å", "N1 and N3": "2 C at 1.31 to 1.37 Å (115 to 118° apart)", "N2": "3 C (1 at 1.35, 1 at 1.46 and 1 at 1.47 Å)", "N4": "2 H at 1.02 Å (116° apart) and 1 C at 1.34 Å", "Cl": "1 C at 1.75 Å"}, "lowest_mixture_of_other_formulas": [{"formula": "C", "share_of_atoms": 0.4}, {"formula": "NH3", "space_group": "P2_13", "share_of_atoms": 0.229, "formation_energy_eV_per_atom": -0.365, "structure_is_from": "the Materials Project"}, {"formula": "NH3·H2O", "space_group": "Pbca", "share_of_atoms": 0.2, "formation_energy_eV_per_atom": -0.675}, {"formula": "NH4Cl", "space_group": "P-43m", "share_of_atoms": 0.171, "formation_energy_eV_per_atom": -0.706, "structure_is_from": "the Materials Project"}], "energy_above_that_mixture_meV_per_atom": 226}, "structure": {"cell": {"a": 7.901, "b": 7.913, "c": 11.172, "alpha": 91.69, "beta": 107, "gamma": 91.54}, "sites": [["C", "2i", 0.0338, 0.231, 0.3392], ["C", "2i", 0.0408, 0.6087, 0.6434], ["C", "2i", 0.0516, 0.9342, 0.6652], ["C", "2i", 0.1767, 0.8842, 0.0814], ["C", "2i", 0.1737, 0.7159, 0.1138], ["C", "2i", 0.217, 0.2229, 0.3567], ["C", "2i", 0.2192, 0.9487, 0.4074], ["C", "2i", 0.23, 0.9284, 0.9781], ["C", "2i", 0.2255, 0.592, 0.0423], ["C", "2i", 0.2829, 0.8049, 0.9062], ["C", "2i", 0.2804, 0.6368, 0.9397], ["C", "2i", 0.3085, 0.1206, 0.6844], ["C", "2i", 0.3377, 0.2537, 0.7893], ["C", "2i", 0.3464, 0.8508, 0.7959], ["H", "2i", 0.0387, 0.5036, 0.3465], ["H", "2i", 0.1356, 0.9817, 0.1361], ["H", "2i", 0.1317, 0.6824, 0.1944], ["H", "2i", 0.2112, 0.286, 0.8034], ["H", "2i", 0.2285, 0.0597, 0.9526], ["H", "2i", 0.2217, 0.1688, 0.5989], ["H", "2i", 0.2228, 0.4604, 0.0662], ["H", "2i", 0.2567, 0.7297, 0.4979], ["H", "2i", 0.3221, 0.5407, 0.8846], ["H", "2i", 0.3693, 0.7364, 0.7468], ["H", "2i", 0.3974, 0.3672, 0.7629], ["H", "2i", 0.4269, 0.2123, 0.877], ["H", "2i", 0.4345, 0.089, 0.6689], ["H", "2i", 0.4475, 0.8476, 0.5055], ["H", "2i", 0.4729, 0.922, 0.8295], ["O", "2i", 0.1762, 0.589, 0.6122], ["N", "2i", 0.0439, 0.93, 0.3742], ["N", "2i", 0.2282, 0.9611, 0.709], ["N", "2i", 0.3109, 0.0889, 0.3873], ["N", "2i", 0.317, 0.8205, 0.4604], ["Cl", "2i", 0.3409, 0.4047, 0.3461]], "relaxed_in": "r²SCAN+rVV10", "before_relaxation": {"source": "a measured one from the Crystallography Open Database", "space_group": "P-1", "cell": {"a": 7.99, "b": 8.092, "c": 11.279, "alpha": 91.6, "beta": 107.22, "gamma": 91.78}, "sites": [["C", "2i", 0.0352, 0.2261, 0.3376], ["C", "2i", 0.0402, 0.6161, 0.6474], ["C", "2i", 0.0499, 0.9349, 0.6666], ["C", "2i", 0.1772, 0.8769, 0.0798], ["C", "2i", 0.1779, 0.7127, 0.1113], ["C", "2i", 0.2161, 0.2187, 0.3569], ["C", "2i", 0.2183, 0.9511, 0.4061], ["C", "2i", 0.2277, 0.923, 0.9775], ["C", "2i", 0.2301, 0.5948, 0.04], ["C", "2i", 0.2812, 0.8054, 0.9054], ["C", "2i", 0.2823, 0.6411, 0.9379], ["C", "2i", 0.3038, 0.12, 0.6858], ["C", "2i", 0.329, 0.2519, 0.7881], ["C", "2i", 0.3436, 0.8548, 0.7967], ["H", "2i", 0.0177, 0.4806, 0.3355], ["H", "2i", 0.1419, 0.9586, 0.1286], ["H", "2i", 0.1429, 0.6813, 0.1812], ["H", "2i", 0.2154, 0.2744, 0.8006], ["H", "2i", 0.2258, 0.0359, 0.9564], ["H", "2i", 0.228, 0.1624, 0.6074], ["H", "2i", 0.2303, 0.4818, 0.0607], ["H", "2i", 0.2622, 0.7492, 0.4877], ["H", "2i", 0.3191, 0.5594, 0.89], ["H", "2i", 0.358, 0.7534, 0.7501], ["H", "2i", 0.3791, 0.3534, 0.7646], ["H", "2i", 0.4087, 0.2133, 0.8653], ["H", "2i", 0.4191, 0.0984, 0.6738], ["H", "2i", 0.4233, 0.8463, 0.4947], ["H", "2i", 0.4602, 0.9124, 0.8289], ["O", "2i", 0.1715, 0.5971, 0.6149], ["N", "2i", 0.0446, 0.9318, 0.3733], ["N", "2i", 0.2248, 0.9627, 0.7108], ["N", "2i", 0.3106, 0.0884, 0.3878], ["N", "2i", 0.3141, 0.8241, 0.4571], ["Cl", "2i", 0.3391, 0.3975, 0.3477]]}}, "measured": ["Measured at 120 K: a = 7.990 Å, b = 8.092 Å, c = 11.279 Å, α = 91.60°, β = 107.22° and γ = 91.78° (Cobo et al., Acta Crystallographica B, 2008; COD 2104192). The relaxed volume is 4.1% smaller. In the measured cell, the relaxed fractional coordinates put every atom but H within 0.09 Å of its measured place, and every H within 0.25 Å. A measured place of H is often rough, above all where it was found with X-rays, which hardly see H and put it too near the atom that it is bonded to."], "notes_on_the_results": {"notes": ["DFT reaches this structure both by itself and after a learned potential has taken the relaxation's first steps. No distortion of lower symmetry was looked for, except any that an order of spins or orbitals brings, so the crystal may be unstable against one.", "The strongest bonds, judged by their lengths, form separate C₁₄H₁₅ON₄Cl groups, and the shortest contact between those is H–O at 1.95 Å. Between atoms other than H it is O–N at 2.94 Å.", "No moments survive from a start with parallel spins.", "The band gap is indirect, from a point near k = (−0.54, 0.4, 0.28) to the zone-boundary point k = (0.5, 0, 0). The least direct gap lies at the zone-boundary point k = (−0.5, 0.5, 0.5). Here k is in the reciprocal axes of the conventional cell."]}, "run_times": {"relaxation_and_ground_state": ["The learned potential PET-MAD, first guess at the structure, which DFT may not use (70 atoms): 39 s on 4 vCPUs (Intel Xeon).", "r²SCAN+rVV10 single point, 2 runs (70 atoms, 18 k-points, spin-polarised): 11 to 32 s each on 16 vCPUs.", "r²SCAN+rVV10 relaxation, 4 runs (70 atoms): from 10 s (18 k-points, 2 steps) to 41 s (18 k-points, 14 steps) on 16 vCPUs (AMD EPYC), summing to 1.9 min.", "r²SCAN+rVV10 single point with band energies, 3 runs (70 atoms, 18 k-points): from 13 s (bands at 15 k-points) to 23 s (bands at 67 k-points) on 16 vCPUs (AMD EPYC), summing to 59 s.", "Together these used 60 vCPU-minutes."]}}